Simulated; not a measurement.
{"formula": "ThMgZn", "space_group": "P-62m", "property": "plasma frequency and Fermi velocity", "method": {"name": "r²SCAN", "program": "The DFT code and BoltzTraP2 26.3.1", "known_error": "In our tests on 28 metals, its plasma frequencies missed the measured ones by 13% in the median and were mostly too high, most of all in the magnets Fe and FeSn, at 1.7 and 2.6 times the measured."}, "notes": ["BoltzTraP2 interpolated the bands from 1365 irreducible k-points. The sums over the Fermi surface are at 300 K, without spin–orbit coupling. The plasma frequency is Drude's, unscreened. All electrons are taken to have one mean free path λ, which isn't calculated. Correlations that make electrons heavier are left out."], "structure": {"cell": {"a": 7.347, "c": 4.569}, "sites": [["Th", "3f", 0.4248, 0, 0], ["Mg", "3g", 0.7608, 0, 0.5], ["Zn", "1a", 0, 0, 0], ["Zn", "2d", "1/3", "2/3", 0.5]], "relaxed_in": "r²SCAN", "starting_structure": "a calculated one from the Open Quantum Materials Database"}, "values": {"plasma_frequency_eV": 1.85, "rms_fermi_velocity_1e5_m_per_s": 2.63, "resistivity_times_mean_free_path_1e-16_ohm_m2": 41.8, "lowest_plasma_frequency_eV": 1.7, "highest_plasma_frequency_eV": 2.12, "resistivity_times_mean_free_path_along_best_axis_1e-16_ohm_m2": 34.2, "resistivity_times_mean_free_path_along_worst_axis_1e-16_ohm_m2": 47.1}, "ground_state": {"method": "r²SCAN", "program": "dft", "energy_above_hull_meV_per_atom": 0, "magnetic_order": "none"}, "notes_on_the_results": {"notes": ["The plasma frequency is 1.70 eV in the ab plane and 2.12 along c, with a root mean square of 1.85. On their own k-mesh, these sums have 0.45 states per eV and atom at the Fermi level.", "The resistivity times λ is 47.1 × 10⁻¹⁶ Ω m² in the ab plane and 34.2 along c, with a harmonic mean of 41.8."]}, "run_times": {"this_property": ["r²SCAN single point with band energies, 2 runs (9 atoms, 243 k-points): 28 s (bands at 48 k-points) and 40 s (bands at 96 k-points) on 4 vCPUs (Intel Xeon).", "r²SCAN single point with band energies, 7 runs (9 atoms, 243 k-points): from 18 s (bands at 231 k-points) to 98 s (bands at 1,365 k-points) on 16 vCPUs (Intel Xeon), summing to 4.4 min.", "BoltzTraP2, band interpolation and Boltzmann transport, 5 runs (9 atoms, 7 bands): from 2 s (96 irreducible k-points) to 17 s (1,365 irreducible k-points) on 4 vCPUs (Intel Xeon), summing to 30 s.", "Together these used 77 vCPU-minutes."]}}